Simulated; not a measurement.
{"formula": "Sr2ZnSn2OS6", "space_group": "P-42_1m", "property": "the gap in a hybrid that is tuned to an exact condition in this crystal", "method": {"name": "an optimally tuned hybrid, starting from the crystal as relaxed in r²SCAN", "program": "Our DFT code; Quantum ESPRESSO 7.5 and the patched development version 8.0dev_s227 for the tuning; Wannier90 4.0.3", "run_in": "an optimally tuned hybrid with spin–orbit coupling", "in_general": "It is a PBE-based variant of Wing et al.'s hybrid (arXiv:2012.03278). Exact exchange has a share 1/ε∞ at long range. At short range it is tuned until removing an electron from a valence Wannier function costs its level's depth. Elements beyond Ni bring spin–orbit coupling. On 16 simple solids' measured cells, ours missed measured gaps by 0.13 eV on average, 0.4 at worst, allowing for omitted zero-point motion. Quantum ESPRESSO gives the energies, Wannier90 the function, pydefect the images' term and our DFT code the bands. Our own scripts find the share and the function's level and spread, and take spin–orbit coupling and off-mesh edges from a simpler hybrid.", "caveats": ["With r²SCAN's permittivity in place of a hybrid's, this version's gaps lay 0.1 eV under the published method's on average in 16 solids, and 0.3 eV under at most."]}, "notes": ["The crystal as relaxed in r²SCAN was calculated, with no atom moved, in a hybrid based on PBE whose share of exact exchange changes smoothly with the distance between electrons, from one value to another, and is half-way at 1.3 Å. That distance, set by a range parameter of 0.2 per bohr, is held fixed. Quantum ESPRESSO and Wannier90 tuned the share, and our DFT code gave the bands."], "structure": {"cell": {"a": 9.702, "c": 6.367}, "sites": [["Sr", "4e", 0.1569, 0.6569, 0.4906], ["Zn", "2a", 0, 0, 0], ["Sn", "4e", 0.3669, 0.8669, 0.931], ["O", "2c", 0, 0.5, 0.2094], ["S", "4e", 0.3662, 0.8662, 0.2978], ["S", "8f", 0.0631, 0.1635, 0.2489]], "relaxed_in": "r²SCAN", "starting_structure": "a measured one from the Crystallography Open Database"}, "values": {"band_gap_by_the_optimally_tuned_hybrid_in_eV": 3.94, "excess_of_the_least_direct_gap_over_the_band_gap_by_the_optimally_tuned_hybrid_in_eV": 0, "tuned_share_of_exact_exchange_at_short_range_in_%": 33.6, "spread_of_the_Wannier_function_that_it's_tuned_on_in_Å²": 2.12}, "notes_on_the_results": {"notes": ["At long range the share is 21.7%, the inverse of the electronic permittivity, which by perturbation theory in r²SCAN is 4.61, the mean of the principal values 4.48, 4.48 and 4.88.", "The share at short range was tuned on a Wannier function of the topmost isolated valence bands (19 per formula unit). Of the functions nearest to S, which make up 97% of the levels near the valence top, it had the highest mean level in a first trial. Its centre is at S, and its spread is 2.12 Å².", "In exact theory, taking an electron out of the highest filled level costs just that level's depth. A solid's bands are too spread out to show whether a hybrid obeys this, so it is asked of the function. In a cell of 48 atoms, with 0.42 eV added for the hole's periodic images, taking the electron out cost 0.10 eV more than the depth at a share of 29%, and 0.01 eV more than the depth at a share of 33%. A straight line through those gives the tuned share, 33.6%. An error of a tenth in the images' term would move that by 2.0 points.", "Band gap in the tuned hybrid, with spin–orbit coupling: 3.94 eV, direct, at Γ. Without the coupling the band gap is 3.94 eV, and indirect. The change that the coupling makes was found on a coarser k-mesh."]}, "run_times": {"this_calculation": ["Our DFT code, r²SCAN DFPT permittivity and Born charges with their ground state (24 atoms, 24 k-points, further k-points of its own for the field's response): 31 s on 16 vCPUs (AMD EPYC).", "pydefect, image-charge correction: 2 s on 4 vCPUs (AMD EPYC).", "Our DFT code, PBE-based global hybrid single point (24 atoms, 16 k-points): 3.7 min on 32 vCPUs (Intel Xeon).", "Our DFT code, range-separated hybrid single point (24 atoms, 16 k-points): 47 s on 32 vCPUs (AMD EPYC).", "Our DFT code, range-separated hybrid single point (24 atoms, 8 k-points): 91 s on 16 vCPUs (AMD EPYC).", "Our DFT code, r²SCAN+SOC single point with band energies (24 atoms, 12 k-points, with a search for the band edges over many further k-points): 88 s on 16 vCPUs (Intel Xeon).", "Our DFT code, PBE-based global hybrid single point with band energies (24 atoms, 8 k-points, bands at 2 k-points): 1.8 min on 16 vCPUs (AMD EPYC).", "Our DFT code, PBE-based global hybrid+SOC single point (24 atoms, 8 k-points): 22 min on 16 vCPUs (Intel Xeon)."]}}